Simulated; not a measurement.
{"formula": "Ta2O5", "space_group": "Pbam", "property": "effective masses", "method": {"name": "r²SCAN without spin–orbit coupling or phonons, as the bare bands' conductivity masses, averaged over each edge's carriers at 300 K", "program": "The DFT code and BoltzTraP2 26.3.1", "known_error": "We have no test on bands as narrow as its holes', whose masses depend strongly on the functional, and whose real carriers often hop as small polarons, while in our tests the electrons' masses of 12 semiconductors were 8% off HSE06's."}, "notes": ["A carrier's mass is the harmonic mean over directions.", "The distance to the next band is the least at one k-point, among the states within 0.1 eV of the edge.", "Spin–orbit coupling on its heavy atoms can change the masses markedly.", "Coordinates of k are in the reciprocal axes of the conventional cell.", "The remaining notes are on the crystal's structure and ground state.", "In a wide-gap oxide of Ti, V, Nb, Ta, Mo or W, the gap in r²SCAN is typically 0 to 15% below the measured edge of absorption, by our tests."], "caution": "The crystal's structure or ground state is in some doubt; see the notes after the results.", "structure": {"cell": {"a": 5.604, "b": 12.122, "c": 3.564}, "sites": [["Ta", "4g", 0.1473, 0.1424, 0], ["O", "2a", 0, 0, 0], ["O", "4g", 0.1173, 0.7718, 0], ["O", "4h", 0.2363, 0.6179, 0.5]], "relaxed_in": "r²SCAN", "starting_structure": "a calculated one from the Alexandria database"}, "values": {"electron_mass_mₑ": 0.76, "electron_masses_by_direction_mₑ": {"along b": 0.47, "along a": 0.63, "along c": 5.1}, "electron_density_of_states_mass_mₑ": 1.1, "effective_density_of_conduction_states_at_300_K_per_cm3": 3.1e+19, "conduction_bottom_at": "zone-boundary point k = (0, 0, 0.5)", "distance_to_the_next_conduction_band_eV": 0.82, "hole_mass_mₑ": 5.7, "hole_masses_by_direction_mₑ": {"along c": 3.2, "along b": 5.5, "along a": 27}, "hole_density_of_states_mass_mₑ": 6.8, "effective_density_of_valence_states_at_300_K_per_cm3": 4.5e+20, "valence_top_at": "zone-boundary point k = (0, 0, 0.5)", "distance_to_the_next_valence_band_eV": 0.0}, "ground_state": {"method": "r²SCAN", "program": "dft", "energy_above_hull_meV_per_atom": 114, "magnetic_order": "none"}, "notes_on_the_results": {"notes": ["The remaining notes are on the crystal's structure and ground state.", "The crystal lies 114 meV per atom above another structure of this formula, one built by analogy with a form of Nb₂O₅, in space group C2/c.", "Another structure of this formula, one from the Materials Project in space group C2/m, lies 101 meV per atom below the crystal."]}, "run_times": {"this_property": ["r²SCAN single point with band energies, 2 runs (14 atoms, 48 k-points): 13 s (bands at 55 k-points) and 16 s (bands at 57 k-points) on 4 vCPUs (AMD EPYC).", "r²SCAN single point with band energies, 4 runs (14 atoms, 48 k-points): from 7 s (bands at 252 k-points) to 10 s (bands at 320 k-points) on 16 vCPUs (AMD EPYC), summing to 35 s.", "BoltzTraP2, band interpolation and Boltzmann transport (14 atoms, 6 bands, 595 irreducible k-points): 14 s on 4 vCPUs (Intel Xeon).", "Together these used 12 vCPU-minutes."]}}